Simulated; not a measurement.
{"formula": "Ti5NbMn4", "space_group": "P4/mmm", "property": "plasma frequency and Fermi velocity", "method": {"name": "r²SCAN", "program": "The DFT code and BoltzTraP2 26.3.1", "known_error": "In our tests on 28 metals, its plasma frequencies missed the measured ones by 13% in the median and were mostly too high, most of all in the magnets Fe and FeSn, at 1.7 and 2.6 times the measured."}, "notes": ["BoltzTraP2 interpolated the bands from 1248 irreducible k-points. The sums over the Fermi surface are at 300 K, without spin–orbit coupling. The plasma frequency is Drude's, unscreened. All electrons are taken to have one mean free path λ, which isn't calculated. Correlations that make electrons heavier are left out.", "These are the figures of the magnetic order that is given, and can change much with that order.", "The remaining notes are on the crystal's structure and ground state.", "r²SCAN can give a metal moments that are too large, or that the real one lacks, and can choose the wrong order."], "caution": "The crystal's structure or ground state is in some doubt; see the notes after the results.", "structure": {"cell": {"a": 3.005, "c": 15.97}, "sites": [["Ti", "1a", 0, 0, 0], ["Ti", "2g", 0, 0, 0.1932], ["Ti", "2g", 0, 0, 0.3748], ["Nb", "1d", 0.5, 0.5, 0.5], ["Mn", "2h", 0.5, 0.5, 0.0949], ["Mn", "2h", 0.5, 0.5, 0.2857]], "relaxed_in": "r²SCAN", "starting_structure": "a calculated one from the Alexandria database"}, "values": {"plasma_frequency_eV": 4.27, "rms_fermi_velocity_1e5_m_per_s": 3.45, "resistivity_times_mean_free_path_1e-16_ohm_m2": 9.77, "lowest_plasma_frequency_eV": 1.55, "highest_plasma_frequency_eV": 5.11, "resistivity_times_mean_free_path_along_best_axis_1e-16_ohm_m2": 6.78, "resistivity_times_mean_free_path_along_worst_axis_1e-16_ohm_m2": 82.6}, "ground_state": {"method": "r²SCAN", "program": "dft", "energy_above_hull_meV_per_atom": 19, "magnetic_order": "antiferromagnetic", "kind_of_order_is_decided_in_this_method": false}, "notes_on_the_results": {"notes": ["The plasma frequency is 5.11 eV in the ab plane and 1.55 along c, with a root mean square of 4.27. On their own k-mesh, these sums have 0.84 states per eV and atom at the Fermi level.", "The resistivity times λ is 6.78 × 10⁻¹⁶ Ω m² in the ab plane and 82.6 along c, with a harmonic mean of 9.77.", "The remaining notes are on the crystal's structure and ground state.", "The magnetic order is undecided, since the lowest states are too close to rank with confidence."]}, "run_times": {"this_property": ["r²SCAN single point with band energies, 11 runs (20 atoms, 288 k-points, spin-polarised): from 42 s (bands at 42 k-points) to 2.2 min (bands at 320 k-points) on 16 vCPUs (AMD EPYC), summing to 16 min.", "BoltzTraP2, band interpolation and Boltzmann transport, 4 runs (20 atoms, 38 bands): from 6 s (120 irreducible k-points) to 20 s (1,248 irreducible k-points) on 4 vCPUs (AMD EPYC), summing to 43 s.", "Together these used 4.3 vCPU-hours."]}}